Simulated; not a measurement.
{"formula": "Na2B8O13", "space_group": "P2_1/c", "property": "relaxed structure and ground state", "method": {"name": "HSEsol", "program": "dft", "in_general": "The crystal is relaxed with density functional theory in a plane-wave PAW code, using HSEsol, a hybrid of PBEsol with a quarter of exact exchange at short range, with spin. DFT starts from a learned potential's guess (PET-MAD or PET-OMat) where that lies near the starting structure, and from the starting structure too where the guess goes far. A few collinear magnetic orders are tried wherever a moment survives, and the relaxation keeps the starting symmetry unless such an order lowers it. All this is at 0 K, for perfectly ordered crystals, without zero-point energy, spin–orbit coupling, a Hubbard U or long-range dispersion forces. Here r²SCAN relaxes each crystal first and searches its magnetic orders. HSEsol then relaxes it again on a coarser k-mesh, and its energy is corrected to the usual mesh by the change that r²SCAN shows between the two. In HSE06, where we tested it, that leaves an error of about 2 meV per atom in an insulator, and up to 20 in a metal. Where both functionals give a crystal no moments and a gap of over 0.15 eV, and r²SCAN shows that the coarser mesh displaces its structure, that is corrected in the same way.", "caveats": ["HSEsol keeps HSE06's screening length, which HSE06's authors chose partly by its agreement with 13 solids' measured band gaps, and this crystal may have been among them."]}, "values": {"volume_Å3_per_atom": 10.49, "density_g_per_cm3": 2.34, "formation_energy_eV_per_atom": -2.554, "band_gap_eV": 7.22, "least_direct_gap_eV": 7.22, "magnetic_order": "none"}, "structure": {"cell": {"a": 8.422, "b": 17.779, "c": 6.493, "beta": 96.83}, "sites": [["Na", "4e", 0.0344, 0.1366, 0.4105], ["Na", "4e", 0.4172, 0.6005, 0.4569], ["B", "4e", 0.0147, 0.6734, 0.5149], ["B", "4e", 0.1908, 0.0815, 0.9345], ["B", "4e", 0.1976, 0.0115, 0.5879], ["B", "4e", 0.2392, 0.2157, 0.9162], ["B", "4e", 0.2574, 0.5068, 0.7383], ["B", "4e", 0.2535, 0.7459, 0.9689], ["B", "4e", 0.3093, 0.6095, 0.9916], ["B", "4e", 0.4808, 0.2037, 0.4417], ["O", "4e", 0.0443, 0.1043, 0.0202], ["O", "4e", 0.0762, 0.2295, 0.9105], ["O", "4e", 0.1479, 0.0631, 0.7168], ["O", "4e", 0.1616, 0.6905, 0.457], ["O", "4e", 0.1871, 0.0343, 0.3825], ["O", "4e", 0.1981, 0.6754, 0.9648], ["O", "4e", 0.2472, 0.5591, 0.1394], ["O", "4e", 0.2734, 0.0203, 0.0476], ["O", "4e", 0.3015, 0.147, 0.9399], ["O", "4e", 0.3222, 0.2192, 0.3953], ["O", "4e", 0.3209, 0.5753, 0.7917], ["O", "4e", 0.4155, 0.7393, 0.4855], ["O", "4e", 0.4663, 0.6341, 0.0849]], "relaxed_in": "HSEsol", "starting_structure": "a measured one from the Crystallography Open Database", "before_relaxation": {"space_group": "P2_1/c", "cell": {"a": 8.429, "b": 17.796, "c": 6.542, "beta": 96.49}, "sites": [["Na", "4e", 0.0367, 0.1374, 0.4181], ["Na", "4e", 0.4234, 0.5994, 0.459], ["B", "4e", 0.0231, 0.6733, 0.5148], ["B", "4e", 0.1859, 0.0818, 0.9384], ["B", "4e", 0.199, 0.0115, 0.5938], ["B", "4e", 0.2327, 0.216, 0.9183], ["B", "4e", 0.2561, 0.5058, 0.7429], ["B", "4e", 0.2626, 0.7448, 0.9731], ["B", "4e", 0.3181, 0.6079, 0.9918], ["B", "4e", 0.4724, 0.2023, 0.4463], ["O", "4e", 0.0363, 0.1046, 0.0232], ["O", "4e", 0.0693, 0.2287, 0.9068], ["O", "4e", 0.1474, 0.0622, 0.7236], ["O", "4e", 0.171, 0.691, 0.4608], ["O", "4e", 0.1824, 0.0334, 0.3888], ["O", "4e", 0.2062, 0.6745, 0.969], ["O", "4e", 0.2563, 0.5578, 0.1435], ["O", "4e", 0.2702, 0.0218, 0.0526], ["O", "4e", 0.2964, 0.148, 0.9417], ["O", "4e", 0.3143, 0.2179, 0.403], ["O", "4e", 0.3257, 0.573, 0.7921], ["O", "4e", 0.4237, 0.7405, 0.4891], ["O", "4e", 0.4761, 0.6324, 0.0766]]}}, "measured": ["The calculation began from the structure of COD 8103738 (Zeitschrift fuer Kristallographie (149,1979-) 217 444 2002)."], "notes_on_the_results": {"notes": ["Relaxed Na₂B₈O₁₃: space group P2_1/c, 92 atoms in the primitive cell, 10.49 Å³ per atom, 2.34 g/cm³", "Neighbours: Na1 and Na2 have 8 O at 2.25 to 2.97 Å. B1, B3, B4, B5, B6 and B8 have 3 O at 1.33 to 1.39 Å. B2 and B7 have 4 O at 1.44 to 1.50 Å. O1, O2, O3, O9, O11, O12 and O13 have 2 B at 1.33 to 1.49 Å (117 to 134° apart) and 1 Na at 2.41 to 2.61 Å. O4 and O7 have 2 B at 1.35 to 1.46 Å (122 to 134° apart) and 2 Na at 2.48 to 2.90 Å. O5 has 2 B at 1.38 and 1.39 Å (121° apart) and 1 Na at 2.25 Å. O6 has 2 B at 1.34 and 1.50 Å (121° apart) and 1 Na at 2.31 Å. O8 has 2 B at 1.35 and 1.44 Å (130° apart) and 2 Na at 2.57 and 2.97 Å. O10 has 2 B at 1.36 and 1.37 Å (131° apart) and 1 Na at 2.85 Å. The shortest Na–B distance is 2.79 Å and Na–Na 3.85 Å.", "Formation energy: −2.554 eV per atom, from bcc Na (space group Im-3m), α-rhombohedral B (space group R-3m) and O₂ molecules.", "Magnetism: no moments.", "r²SCAN had relaxed the crystal to 10.45 Å³ per atom.", "Band gap (HSEsol): 7.22 eV, direct, at Γ. On this structure r²SCAN's gap is 6.17 eV, and direct."]}, "run_times": {"this_calculation": ["The learned potential PET-MAD, first guess at the structure, which DFT may not use (92 atoms): 47 s on 4 vCPUs (AMD EPYC).", "r²SCAN single point, 4 runs (92 atoms): from 19 s (6 k-points) to 56 s (48 k-points) on 16 vCPUs, summing to 2.4 min.", "r²SCAN relaxation (92 atoms, 12 k-points, 7 steps): 67 s on 16 vCPUs (Intel Xeon).", "HSEsol relaxation (92 atoms, 6 k-points, 9 steps): 14 min on 32 vCPUs (AMD EPYC).", "r²SCAN single point with band energies, 2 runs (92 atoms, 12 k-points): 16 s (bands at 5 k-points) and 57 s (bands at 34 k-points) on 16 vCPUs (Intel Xeon).", "HSEsol single point (92 atoms, 6 k-points): 5.0 min on 32 vCPUs (Intel Xeon).", "Together these used 11 vCPU-hours."]}}